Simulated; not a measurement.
{"formula": "Mg2RhCu3", "space_group": "R-3m", "property": "electric field gradients and quadrupole couplings", "method": {"name": "r²SCAN", "program": "dft", "known_error": "In our tests on 74 crystals, 83 quadrupole couplings of various elements lay typically 10% from the measured ones, and within 25% four times in five, though small ones can be far off."}, "notes": ["The gradients are for atoms at rest. Vzz is the tensor's principal value of largest size. A coupling is the size of eQVzz/h, for the isotope's tabulated quadrupole moment Q (Stone, IAEA, INDC(NDS)-0833, 2021)."], "caution": "Some of these results are doubtful; see the notes after them.", "values": {"sites": {"Mg": {"Vzz_1e21_V_per_m2": 1.16, "asymmetry": 0.0, "isotope": "25Mg", "quadrupole_coupling_size_MHz": 5.6, "highest_NQR_line_MHz": 1.68}, "Rh": {"Vzz_1e21_V_per_m2": -11.3, "asymmetry": 0.0}, "Cu": {"Vzz_1e21_V_per_m2": -7.42, "asymmetry": 0.2, "Vzz_axis": "at 49° to its shortest bond (to Cu)", "isotope": "63Cu", "quadrupole_coupling_size_MHz": 39.4, "highest_NQR_line_MHz": 19.9}}}, "structure": {"cell": {"a": 4.829, "c": 12.87}, "sites": [["Mg", "6c", 0, 0, 0.3732], ["Rh", "3a", 0, 0, 0], ["Cu", "9d", 0.5, 0, 0.5]], "relaxed_in": "r²SCAN", "starting_structure": "a calculated one from the Alexandria database"}, "ground_state": {"method": "r²SCAN", "program": "dft", "energy_above_hull_meV_per_atom": 14, "magnetic_order": "none"}, "notes_on_the_results": {"notes": ["By Löwdin's projections, Cu's d orbitals hold 9.80 electrons, and dxy + dx²−y² − (dxz + dyz)/2 − dz² is +0.04, with z along the axis of Vzz. These counts move charge from anions to cations, so they compare only between sites with like neighbours, and to about 0.03 electron. A positive imbalance makes Vzz more positive, but uneven p orbitals, which aren't counted, often outweigh it.", "At Mg and Rh, a coarser mesh of k-points may change the gradient by up to a quarter, or by 0.04 × 10²¹ V/m² where it is small."]}, "run_times": {"this_property": ["r²SCAN single point with electric field gradients (6 atoms, 17×17×17 k-mesh): 16 s on 16 vCPUs (AMD EPYC).", "r²SCAN single point with electric field gradients (6 atoms, 13×13×13 k-mesh): 22 s on 4 vCPUs (AMD EPYC).", "r²SCAN single point (6 atoms, 10×10×10 k-mesh): 17 s on 4 vCPUs (AMD EPYC).", "Together these used 6.9 vCPU-minutes."]}}